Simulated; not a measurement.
{"formula": "La5Sn2O12", "space_group": "C2/m", "property": "phonon spectrum", "method": {"name": "harmonic phonons by finite displacements in r²SCAN", "program": "The DFT code for the forces and phonopy 4.13 for the interpolation, with our own scripts for the force constants and sums", "known_error": "In our tests on crystals that r²SCAN makes magnetic metals, the highest optical frequency at Γ, without any longitudinal shift, was typically 4% from the measured one and at worst 19% (12 crystals), but it gave a stable ferromagnet (hcp Co) a large imaginary mode in two programs."}, "notes": ["The force constants are from frozen waves at 6 distinct wavevectors, on a superlattice that is at least 12 Å across.", "The electrons are smeared by 0.15 eV, which weakens any anomaly that comes from the Fermi surface.", "The sums over the modes are given whether or not the crystal survives to each temperature, and leave out anharmonicity, thermal expansion, the electrons' part and the spins' part.", "The k-points can move a metal's low modes far: in our tests a denser mesh raised one by half in one metal, and made a large imaginary one real in another.", "The spectrum is that of this magnetic state, and weak moments that the real metal lacks could hide an instability.", "An instability that the Fermi surface causes between the calculated wavevectors could be missed, as could a weak one to a uniform strain.", "The Debye temperature is that of a Debye spectrum with the same mean frequency, and can lie far from the usual one, which rests on the sound waves.", "The dispersion's lines are in the reciprocal axes of the conventional cell, and run from Γ up to the wave that doubles the primitive cell. A point with * is interpolated, which is least sure for the lowest branches, and can make a real mode imaginary.", "Wavevectors q are in the reciprocal axes of the conventional cell.", "The values leave out spin–orbit coupling.", "The remaining notes are on the crystal's structure and ground state.", "Without a U, r²SCAN can turn an insulating oxide or halide with moments into a metal.", "r²SCAN can give a metal moments that are too large, or that the real one lacks, and can choose the wrong order."], "caution": "Some of these results are doubtful; see the notes after them.", "values": {"has_imaginary_modes": false, "highest_frequency_cm-1": 610, "optical_frequencies_at_gamma_cm-1": [75, 85, 102, 105, 109, 112, 126, 127, 128, 134, 136, 137, 151, 160, 168, 179, 194, 194, 237, 242, 243, 252, 256, 258, 262, 264, 273, 284, 284, 287, 296, 306, 308, 320, 338, 349, 358, 364, 370, 379, 397, 399, 403, 447, 456, 464, 474, 479, 499, 537, 564, 565, 574, 610], "frequencies_at_zone_boundary_cm-1": {"q = (0, 0, 1/2)": [53, 55, 56, 68, 88, 102, 106, 109, 112, 112, 124, 128, 130, 138, 148, 151, 159, 173, 174, 178, 195, 238, 238, 241, 248, 254, 263, 265, 266, 282, 285, 287, 294, 297, 307, 320, 321, 324, 343, 354, 363, 365, 380, 394, 394, 405, 448, 453, 466, 471, 497, 525, 536, 536, 564, 575, 604], "q = (1/2, 1/2, 1/2)": [65, 76, 76, 91, 99, 102, 105, 107, 110, 114, 123, 130, 132, 139, 143, 149, 161, 174, 180, 189, 193, 209, 236, 242, 255, 259, 264, 276, 281, 290, 294, 295, 301, 308, 311, 325, 326, 328, 343, 354, 355, 369, 386, 402, 408, 424, 428, 437, 441, 467, 506, 516, 535, 546, 547, 581, 589], "q = (1, 0, 0)": [66, 66, 68, 70, 80, 83, 109, 112, 118, 120, 121, 122, 128, 136, 145, 160, 163, 166, 178, 180, 190, 227, 236, 240, 256, 259, 264, 268, 268, 276, 278, 293, 297, 299, 303, 306, 317, 335, 356, 363, 364, 375, 380, 396, 401, 426, 435, 456, 459, 466, 483, 499, 516, 548, 572, 584, 606], "q = (1, 0, 1/2)": [66, 74, 75, 84, 91, 92, 92, 93, 111, 121, 128, 129, 131, 142, 151, 152, 156, 156, 173, 176, 180, 228, 239, 241, 254, 260, 265, 266, 271, 279, 280, 283, 293, 304, 310, 311, 328, 335, 342, 359, 364, 380, 390, 400, 409, 415, 425, 458, 462, 476, 497, 516, 525, 535, 572, 584, 591], "q = (1/2, 1/2, 0)": [71, 73, 75, 77, 84, 96, 98, 103, 105, 110, 113, 138, 139, 144, 151, 153, 164, 167, 185, 189, 196, 208, 228, 253, 255, 261, 262, 280, 288, 292, 297, 298, 303, 307, 309, 325, 330, 330, 335, 343, 352, 378, 384, 399, 420, 423, 427, 435, 440, 453, 474, 506, 543, 547, 559, 581, 602]}, "dispersion_cm-1": {"(ζ, 0, 0)": {"ζ = 0": [0, 0, 0, 75, 85, 102, 105, 109, 112, 126, 127, 128, 134, 136, 137, 151, 160, 168, 179, 194, 194, 237, 242, 243, 252, 256, 258, 262, 264, 273, 284, 284, 287, 296, 306, 308, 320, 338, 349, 358, 364, 370, 379, 397, 399, 403, 447, 456, 464, 474, 479, 499, 537, 564, 565, 574, 610], "ζ = 1/2*": [36, 37, 73, 77, 83, 91, 96, 108, 112, 117, 123, 130, 132, 139, 149, 150, 156, 173, 176, 189, 193, 230, 241, 241, 255, 259, 262, 266, 266, 275, 279, 287, 291, 296, 310, 310, 318, 332, 350, 361, 364, 369, 384, 394, 399, 420, 446, 451, 464, 466, 483, 499, 526, 552, 572, 580, 608], "ζ = 1": [66, 66, 68, 70, 80, 83, 109, 112, 118, 120, 121, 122, 128, 136, 145, 160, 163, 166, 178, 180, 190, 227, 236, 240, 256, 259, 264, 268, 268, 276, 278, 293, 297, 299, 303, 306, 317, 335, 356, 363, 364, 375, 380, 396, 401, 426, 435, 456, 459, 466, 483, 499, 516, 548, 572, 584, 606]}, "(0, ζ, 0)": {"ζ = 0": [0, 0, 0, 75, 85, 102, 105, 109, 112, 126, 127, 128, 134, 136, 137, 151, 160, 168, 179, 194, 194, 237, 242, 243, 252, 256, 258, 262, 264, 273, 284, 284, 287, 296, 306, 308, 320, 338, 349, 358, 364, 370, 379, 397, 399, 403, 447, 456, 464, 474, 479, 499, 537, 564, 565, 574, 610], "ζ = 1/2*": [66, 71, 74, 83, 86, 88, 100, 104, 105, 111, 126, 127, 139, 143, 153, 156, 161, 167, 184, 188, 196, 209, 230, 253, 258, 264, 268, 271, 274, 293, 298, 302, 303, 305, 314, 320, 322, 329, 339, 349, 370, 373, 381, 397, 406, 425, 427, 432, 453, 453, 472, 506, 540, 553, 555, 580, 602], "ζ = 1": [66, 66, 68, 70, 80, 83, 109, 112, 118, 120, 121, 122, 128, 136, 145, 160, 163, 166, 178, 180, 190, 227, 236, 240, 256, 259, 264, 268, 268, 276, 278, 293, 297, 299, 303, 306, 317, 335, 356, 363, 364, 375, 380, 396, 401, 426, 435, 456, 459, 466, 483, 499, 516, 548, 572, 584, 606]}, "(0, 0, ζ)": {"ζ = 0": [0, 0, 0, 75, 85, 102, 105, 109, 112, 126, 127, 128, 134, 136, 137, 151, 160, 168, 179, 194, 194, 237, 242, 243, 252, 256, 258, 262, 264, 273, 284, 284, 287, 296, 306, 308, 320, 338, 349, 358, 364, 370, 379, 397, 399, 403, 447, 456, 464, 474, 479, 499, 537, 564, 565, 574, 610], "ζ = 1/4*": [30, 31, 60, 72, 80, 94, 107, 110, 112, 119, 127, 127, 137, 140, 143, 150, 153, 172, 176, 188, 195, 238, 240, 243, 248, 255, 260, 264, 265, 277, 283, 286, 295, 297, 307, 307, 320, 337, 346, 356, 363, 367, 383, 389, 396, 411, 448, 448, 467, 476, 494, 498, 537, 557, 565, 575, 607], "ζ = 1/2": [53, 55, 56, 68, 88, 102, 106, 109, 112, 112, 124, 128, 130, 138, 148, 151, 159, 173, 174, 178, 195, 238, 238, 241, 248, 254, 263, 265, 266, 282, 285, 287, 294, 297, 307, 320, 321, 324, 343, 354, 363, 365, 380, 394, 394, 405, 448, 453, 466, 471, 497, 525, 536, 536, 564, 575, 604]}}, "density_of_states": {"bin_width_cm-1": 40, "percent_of_modes": [0, 5, 12, 11, 8, 3, 12, 11, 7, 7, 5, 5, 4, 4, 4, 1]}, "mean_frequency_cm-1": 281, "mean_frequency_by_element_cm-1": {"La": 125, "Sn": 195, "O": 360}, "debye_temperature_of_the_mean_frequency_K": 539, "widest_gap_cm-1": 12, "branch_groups": [{"branches": 21, "range_cm-1": [0, 196], "kinetic_energy_percent": {"La": 69, "Sn": 19, "O": 13}}, {"branches": 36, "range_cm-1": [208, 610], "kinetic_energy_percent": {"O": 92}}], "zero_point_energy_meV_per_atom": 52.3, "vibrational_free_energy_meV_per_atom": {"50 K": 52, "100 K": 50, "200 K": 38, "298 K": 18, "600 K": -84, "1000 K": -276}, "vibrational_entropy_J_per_K_mol_atoms": {"50 K": 1.8, "100 K": 6.5, "200 K": 16.1, "298 K": 23.8, "600 K": 39.6, "1000 K": 52.0}, "isochoric_heat_capacity_J_per_K_mol_atoms": {"50 K": 4.0, "100 K": 9.9, "200 K": 17.6, "298 K": 20.9, "600 K": 23.8, "1000 K": 24.5}, "isochoric_specific_heat_at_298_K_J_per_g_K": 0.354, "mean_on_site_force_constant_N_per_m": {"La": 147, "Sn": 359, "O": 136}, "rms_displacement_along_one_axis_at_298_K_Å": {"La": 0.074, "Sn": 0.066, "O": 0.086}, "rms_displacement_along_one_axis_at_0_K_Å": {"La": 0.034, "Sn": 0.031, "O": 0.059}, "rms_displacement_by_axis_at_298_K_Å": {"La": {"a": 0.074, "b": 0.076, "c": 0.072}, "Sn": {"a": 0.065, "b": 0.06, "c": 0.072}, "O": {"a": 0.088, "b": 0.084, "c": 0.088}}}, "structure": {"cell": {"a": 13.099, "b": 6.216, "c": 7.751, "beta": 107.09}, "sites": [["La", "2a", 0, 0, 0], ["La", "4i", 0.3027, 0, 0.6605], ["La", "4i", 0.3055, 0, 0.1428], ["Sn", "4h", 0, 0.2431, 0.5], ["O", "4i", -0.0001, 0, 0.682], ["O", "4i", 0.4986, 0, 0.6788], ["O", "8j", 0.1556, 0.2482, 0.0757], ["O", "8j", 0.1632, 0.2655, 0.5834]], "relaxed_in": "r²SCAN", "starting_structure": "a calculated one from the Alexandria database"}, "ground_state": {"method": "r²SCAN", "program": "dft", "energy_above_hull_meV_per_atom": 64, "magnetic_order": "ferromagnetic"}, "notes_on_the_results": {"notes": ["The zone's boundary is listed only where a wave doubles the cell. The softest mode there has 50% of its kinetic energy on La, 35% on Sn and 15% on O, and moves the atoms mostly along a.", "It's calculated as a metal, without LO–TO splitting, so if the real crystal has a gap, the top of each band of modes may be too low.", "The forces are those of its calculated ferromagnetic order at 0 K."]}, "run_times": {"this_property": ["r²SCAN single point, 150 runs (spin-polarised): from 50 s (19 atoms, 192 k-points) to 3.0 min (38 atoms, 96 k-points) on 16 vCPUs (AMD EPYC), summing to 4.7 h.", "phonopy, phonon spectrum and thermal properties from given force constants (19 atoms): 3 s on 4 vCPUs (Intel Xeon).", "phonopy, phonon density of states from given force constants (19 atoms): 2 s on 4 vCPUs (Intel Xeon).", "phonopy, phonon dispersion from given force constants (19 atoms): 1 s on 4 vCPUs (Intel Xeon).", "Together these used 75 vCPU-hours."]}}